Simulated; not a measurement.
{"formula": "C20H12N2O2", "space_group": "P-1", "property": "Bader charges", "method": {"name": "r²SCAN+rVV10, with Bader's analysis of the density", "program": "our DFT code", "known_error": "In our tests on over 100 crystals, our DFT code's and VASP's mean charges of an element differed by 0.01 e in the median, and by about 0.3 e at most, in perchlorates, where our DFT code's match a calculation with all the electrons."}, "notes": ["Sites are numbered by element in the order of the structure's list, and are given only where an element's atoms differ by 0.05 e or more.", "A Bader charge is not an oxidation state: in a salt it's usually smaller, and in an alloy it also counts how the atoms share the space.", "Our own script averages the atoms' charges, and gives any maximum of the density on a bond between two like atoms of a non-metal or metalloid to those atoms."], "caution": "The crystal's structure or ground state is in some doubt; see the notes after the results.", "structure": {"cell": {"a": 3.734, "b": 6.387, "c": 14.621, "alpha": 101.7, "beta": 97.39, "gamma": 100.35}, "sites": [["C", "2i", 0.0203, 0.1747, 0.0773], ["C", "2i", 0.0382, 0.3565, 0.1579], ["C", "2i", 0.1355, 0.5363, 0.6839], ["C", "2i", 0.1241, 0.6999, 0.7631], ["C", "2i", 0.1367, 0.0428, 0.9192], ["C", "2i", 0.1525, 0.214, 0.9964], ["C", "2i", 0.2822, 0.5879, 0.6078], ["C", "2i", 0.2715, 0.9205, 0.7642], ["C", "2i", 0.4191, 0.8083, 0.6085], ["C", "2i", 0.4159, 0.9727, 0.6853], ["H", "2i", -0.0278, 0.6319, 0.3145], ["H", "2i", 0.2897, 0.4602, 0.5472], ["H", "2i", 0.2631, 0.381, 0.9939], ["H", "2i", 0.4082, 0.2375, 0.8423], ["H", "2i", 0.4734, 0.8569, 0.3123], ["H", "2i", 0.4655, 0.1503, 0.4516], ["O", "2i", 0.1823, 0.5483, 0.1582], ["N", "2i", 0.2716, 0.0826, 0.8404]], "relaxed_in": "r²SCAN+rVV10", "starting_structure": "a measured one from the Crystallography Open Database"}, "values": {"mean_charges_e": {"C": 0.18, "H": 0.14, "O": -1.23, "N": -1.36}, "charges_of_unlike_sites_e": {"C1": -0.02, "C2": 0.96, "C3": -0.02, "C4": -0.01, "C5": 0.47, "C6": 0.01, "C7": -0.02, "C8": 0.47, "C9": -0.03, "C10": -0.02, "H1": 0.06, "H2": 0.04, "H3": 0.09, "H4": 0.52, "H5": 0.07, "H6": 0.04}, "mean_basin_volumes_Å3": {"C": 9.6, "H": 5.9, "O": 16.6, "N": 12.7}}, "ground_state": {"method": "r²SCAN+rVV10", "program": "our DFT code", "energy_above_hull_meV_per_atom": 168, "magnetic_order": "none"}, "notes_on_the_results": {"notes": ["The basins leave out 3% of the cell, where the density is under 0.001 electrons per bohr³.", "The remaining notes are on the crystal's structure and ground state.", "In our tests on crystals of molecules, so narrow a gap in r²SCAN+rVV10 was typically 25 to 40% narrower than HSE06's, which may itself be too narrow."]}, "run_times": {"this_property": ["Our DFT code, r²SCAN+rVV10 single point with Bader charges (36 atoms, 140 k-points): 19 s on 16 vCPUs (AMD EPYC)."]}}